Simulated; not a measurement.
{"formula": "Li2SrCaBr6", "space_group": "R3", "property": "band gap", "method": {"name": "HSE06, without phonons or spin–orbit coupling, but for the values that name the coupling", "program": "dft"}, "notes": ["The change that spin–orbit coupling makes to the gap is from HSE06 made self-consistent with it."], "values": {"band_gap_eV": 5.89, "gap_type": "direct", "valence_top_at": "Γ", "conduction_bottom_at": "Γ", "least_direct_gap_eV": 5.89, "band_gap_with_spin_orbit_eV": 5.74, "least_direct_gap_with_spin_orbit_eV": 5.74}, "structure": {"cell": {"a": 7.143, "c": 19.249}, "sites": [["Li", "3a", 0, 0, 0], ["Li", "3a", 0, 0, 0.4961], ["Sr", "3a", 0, 0, 0.1996], ["Ca", "3a", 0, 0, 0.6939], ["Br", "9b", 0.0034, 0.3655, 0.7582], ["Br", "9b", 0.0069, 0.6171, 0.2604]], "relaxed_in": "r²SCAN+rVV10", "starting_structure": "a calculated one from the Alexandria database"}, "ground_state": {"method": "r²SCAN+rVV10", "program": "dft", "energy_above_hull_meV_per_atom": 34, "band_gap_eV": 5.33, "magnetic_order": "none"}, "notes_on_the_results": {"on_the_method": {"known_error": "In our tests on ten ionic halides to which it gave 4 to 6 eV, HSE06 was 1.1 to 2.6 eV narrower than the measured band gap."}}, "run_times": {"this_property": ["HSE06 single point with band energies (10 atoms, 25 k-points, bands at 4 k-points): 21 s on 16 vCPUs (Intel Xeon).", "r²SCAN+SOC single point with band energies (10 atoms, 25 k-points, with a search for the band edges over many further k-points): 12 s on 16 vCPUs (Intel Xeon).", "HSE06+SOC single point (10 atoms, 25 k-points): 76 s on 16 vCPUs (Intel Xeon).", "r²SCAN single point, 2 runs (10 atoms): 8 s (50 k-points) and 19 s (162 k-points) on 4 vCPUs (Intel Xeon).", "r²SCAN single point with band energies, 2 runs (10 atoms, 50 k-points): 8 s (bands at 3 k-points) and 32 s (bands at 40 k-points) on 4 vCPUs (Intel Xeon).", "Together these used 34 vCPU-minutes."]}}